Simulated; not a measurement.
{"formula": "MgCd2TeO6", "space_group": "P2_1/c", "property": "electric field gradients and quadrupole couplings", "method": {"name": "r²SCAN", "program": "dft", "known_error": "In our tests on 74 crystals, 83 quadrupole couplings of various elements lay typically 10% from the measured ones, and within 25% four times in five, though small ones can be far off."}, "notes": ["The gradients are for atoms at rest. Vzz is the tensor's principal value of largest size. A coupling is the size of eQVzz/h, for the isotope's tabulated quadrupole moment Q (Stone, IAEA, INDC(NDS)-0833, 2021). A site's number counts its element's sites in the structure's order.", "Spin–orbit coupling is left out, which can move the gradients at and beside Te. In our tests it moved some heavy elements' by next to nothing, and Bi's in Bi₂Se₃ by over half.", "The remaining notes are on the crystal's structure and ground state.", "The gap of an oxide of Zn, Cd, In or tetravalent Sn in r²SCAN is often half the real one."], "caution": "Some of these results are doubtful; see the notes after them.", "structure": {"cell": {"a": 5.383, "b": 5.5, "c": 9.427, "beta": 124.62}, "sites": [["Mg", "2a", 0, 0, 0], ["Cd", "4e", 0.2347, 0.0443, 0.7473], ["Te", "2d", 0.5, 0, 0.5], ["O", "4e", 0.1609, 0.1948, 0.4492], ["O", "4e", 0.2524, 0.7137, 0.4402], ["O", "4e", 0.367, 0.0424, 0.2624]], "relaxed_in": "r²SCAN", "starting_structure": "a calculated one from the Alexandria database"}, "values": {"sites": {"Mg": {"Vzz_1e21_V_per_m2": 0.52, "asymmetry": 0.94, "Vzz_axis": "at 78° to its shortest bond (to O)", "isotope": "25Mg", "quadrupole_coupling_size_MHz": 2.52, "highest_NQR_line_MHz": 0.672}, "Cd": {"Vzz_1e21_V_per_m2": -6.3, "asymmetry": 0.32}, "Te": {"Vzz_1e21_V_per_m2": 1.2, "asymmetry": 0.35}, "O1": {"Vzz_1e21_V_per_m2": 9.98, "asymmetry": 0.16, "isotope": "17O", "quadrupole_coupling_size_MHz": 6.18, "highest_NQR_line_MHz": 1.84}, "O2": {"Vzz_1e21_V_per_m2": 10.3, "asymmetry": 0.19, "isotope": "17O", "quadrupole_coupling_size_MHz": 6.38, "highest_NQR_line_MHz": 1.9}, "O3": {"Vzz_1e21_V_per_m2": 9.62, "asymmetry": 0.39, "isotope": "17O", "quadrupole_coupling_size_MHz": 5.96, "highest_NQR_line_MHz": 1.74}}}, "ground_state": {"method": "r²SCAN", "program": "dft", "energy_above_hull_meV_per_atom": 0, "magnetic_order": "none"}, "notes_on_the_results": {"notes": ["Where the asymmetry is near 1, Vzz's sign and axis say little."]}, "run_times": {"this_property": ["r²SCAN single point with electric field gradients (20 atoms, 180 k-points): 9 s on 16 vCPUs (Intel Xeon)."]}}